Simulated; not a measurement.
{"material": "Fm-3m Au(111) on P6₃/mmc Hf₃Al₃C₅(0001)", "family": "joints between two conductors", "design": {"substrate": "Hf3Al3C5", "film": "Au", "fit": 1}, "method": "One abrupt interface between two stoichiometric slabs in vacuum, at 0 K, with the film strained to the substrate. Indices are on the axes of each space group's standard setting. Each crystal was relaxed beforehand in r²SCAN+rVV10 in VASP. The learned potential PET-MAD ranked its faces and endings, and with D3 chose the arrangement, and but for magnetic metals and some other magnets set the film's thinning and inner displacements and each slab's far face, which DFT holds as they are. r²SCAN+rVV10 in our DFT code (PAW, 480 eV, dipole correction) relaxed up to 6 Å on each side of the interface, and the same atoms of each slab alone, for up to three pairs of endings. The values are those of the pair with the highest work of separation less the cost of its two cuts, which is the potential's less what the bare slabs gain in DFT.", "check_against_measurements": {"summary": "The works were compared with published values for 30 pairs. The 6 pairs of solid elements, whose values rest on estimated surface energies, were 0.27 J/m² off (root mean square), but the 24 of a metal on a carbide, nitride or boride, mostly measured as liquid drops and then raised by 28% (the median by which the solid metals' calculated surface energies exceed their liquids' measured surface tensions), were 1.3 J/m² too high on average, and their differences hardly beat predicting none (1.15 against 1.26 J/m²). The work functions of 41 faces, nearly all of elements, were 0.31 eV off, and 0.11 eV too low on average. Works between other compounds, and the distance, are unchecked. About a fifth of the library was added after this comparison: most of its magnets, ordered alloys and semimetals, every crystal of over 24 atoms, and those with Pr, Nd or a noble gas.", "properties": {"work of separation": {"bar": "missed, with an error in a change of 1.18 J/m², against a bar of 0.45 and 1.44 for predicting no change", "least_change_taken_as_resolved": "1.45 J/m²"}, "contact potential": {"bar": "missed, with an error in a change of 0.41 eV, against a bar of 0.30 and 0.82 for predicting no change", "least_change_taken_as_resolved": "0.45 eV"}}}, "warnings": ["Nothing tests how far the two crystals would react in time, or whether this interface could be grown. Other faces, endings or oxygen contents can give very different values."], "caution": "Some of these results are doubtful; see the notes after them.", "substrate": {"formula": "Hf3Al3C5", "space_group": "P6_3/mmc", "lattice_lengths_A": [3.312, 3.312, 27.327], "face": "(0001)", "cells_in_the_ending": 1, "outer_planes_before_relaxing": "Al, C at 0.7 Å, Hf at 2.2 Å", "on_the_relaxed_bare_face": "each element's outermost atom lies at a depth of 0.0 Å for Al, 0.6 Å for C and 2.2 Å for Hf", "bare_work_function_eV": 3.27}, "film": {"formula": "Au", "space_group": "Fm-3m", "lattice_lengths_A": [4.112, 4.112, 4.112], "face": "(111)", "cells_in_the_ending": 1, "outer_planes_before_relaxing": "Au, Au at 2.4 Å", "note": "The lattice lengths are the unstrained crystal's, and the bare levels the strained film's.", "bare_work_function_eV": 5.3}, "fit": "4 cells of Au(111) on 3 of Hf₃Al₃C₅(0001), with [1-10] along [1-100], in 28.5 Å² and 53 atoms; the film is strained by −1.3% and −1.3% in the plane and +1.9% along its normal", "values": {"work_of_separation_J_per_m2": 3.21, "shortest_distance_across_A": 2.46, "contact_potential_eV": 2.03}, "standard_errors": {}, "definitions": {"work_of_separation_J_per_m2": "The energy to part the interface into two relaxed slabs, with the film still strained.", "shortest_distance_across_A": "The shortest distance between an atom of the substrate and one of the film.", "contact_potential_eV": "The film's work function less the substrate's, on the bare faces that join."}, "search": ["the learned potential PET-MAD, with D3's dispersion, relaxed 32 placings of 2 pairs of endings, and has a work of separation of 3.16 J/m² for this one", "Hf₃Al₃C₅ ends, before relaxing and in one cell of its face, in Al, C at 0.7 Å, Hf at 2.2 Å"], "other_endings": [], "bonding": "shortest distance across 2.46 Å (Au–Al, the film's atom first); contacts within 1.17 times their covalent radii and 0.7 Å of both atoms' shortest: Au–Al 24.6 per nm² at 2.46–2.76 Å", "structure": {"cell_A": [[0.0, 5.737, 0.0], [-4.968, -2.868, 0.0], [0.0, 0.0, 38.4]], "symbols": "Al C Al C Hf C Hf C Hf C Al Al C Al C Hf C Hf C Hf C Al Al C Al C Hf C Hf C Hf C Al Au Au Au Au Au Au Au Au Au Au Au Au Au Au Au Au Au Au Au Au", "substrate_atoms": 33, "positions_from_the_learned_potential_A": [[-3.32, -0.0, 7.12], [-1.66, 0.95, 7.34], [-1.65, 0.96, 9.3], [-3.31, 0.0, 10.21], [-3.31, 1.91, 11.59], [-1.66, 0.96, 12.89], [-3.31, -0.0, 14.23], [-3.31, 1.91, 15.58], [-1.66, 0.96, 16.87], [-3.31, 0.0, 18.28], [-3.31, 1.91, 19.16], [-0.0, 5.73, 7.12], [-3.31, 3.82, 7.34], [-3.31, -1.91, 9.3], [-4.97, -2.87, 10.21], [-0.0, 1.91, 11.59], [-3.31, -1.91, 12.89], [-4.97, 2.87, 14.23], [-0.0, 1.91, 15.58], [-3.31, 3.82, 16.86], [-0.0, 0.0, 18.27], [-4.97, -0.96, 19.16], [-1.66, 2.87, 7.12], [-0.0, 3.82, 7.34], [-4.97, 0.96, 9.3], [-1.66, 2.87, 10.21], [-1.66, 4.78, 11.59], [0.0, 3.82, 12.89], [-1.65, 2.87, 14.23], [-1.66, -0.96, 15.58], [-4.97, 0.96, 16.87], [-1.65, 2.87, 18.27], [-1.66, -0.95, 19.12], [-3.3, 1.93, 31.28], [-4.13, 0.49, 28.8], [-2.48, 0.49, 26.37], [-3.3, 1.92, 23.89], [-4.13, 0.48, 21.39], [-3.3, -0.94, 31.28], [-4.13, -2.38, 28.8], [-2.48, 3.36, 26.37], [-3.31, -0.95, 23.95], [-4.13, 3.35, 21.38], [-0.82, 3.36, 31.28], [-1.65, 1.92, 28.8], [-4.96, -0.94, 26.37], [-0.81, 3.34, 23.95], [-1.64, 1.91, 21.38], [-0.82, 0.49, 31.28], [-1.65, -0.95, 28.8], [-4.96, 1.92, 26.37], [-0.81, 0.49, 23.95], [-1.65, 4.78, 21.58]], "relaxed_positions_A": [[-3.32, -0.0, 7.12], [-1.66, 0.95, 7.34], [-1.65, 0.96, 9.3], [-3.31, 0.0, 10.21], [-3.31, 1.91, 11.59], [-1.66, 0.96, 12.89], [-3.31, -0.0, 14.23], [-3.31, 1.91, 15.58], [-1.65, 0.96, 16.87], [-3.31, 0.0, 18.29], [-3.31, 1.92, 19.18], [-0.0, 5.73, 7.12], [-3.31, 3.82, 7.34], [-3.31, -1.91, 9.3], [-4.97, -2.87, 10.21], [-0.0, 1.91, 11.59], [-3.31, -1.91, 12.89], [-4.97, 2.87, 14.23], [0.0, 1.91, 15.58], [-3.32, 3.82, 16.87], [0.0, -0.0, 18.28], [-4.97, -0.96, 19.19], [-1.66, 2.87, 7.12], [-0.0, 3.82, 7.34], [-4.97, 0.96, 9.3], [-1.66, 2.87, 10.21], [-1.66, 4.78, 11.59], [0.0, 3.82, 12.89], [-1.66, 2.87, 14.23], [-1.65, -0.96, 15.58], [-4.96, 0.95, 16.87], [-1.65, 2.87, 18.29], [-1.65, -0.95, 19.11], [-3.33, 1.87, 31.24], [-4.16, 0.43, 28.76], [-2.5, 0.43, 26.34], [-3.32, 1.89, 23.89], [-4.13, 0.5, 21.37], [-3.33, -1.0, 31.24], [-4.16, -2.44, 28.76], [-2.5, 3.3, 26.34], [-3.33, -0.98, 23.94], [-4.11, 3.37, 21.38], [-0.85, 3.3, 31.24], [-1.68, 1.86, 28.76], [-4.99, -1.0, 26.34], [-0.83, 3.32, 23.94], [-1.64, 1.91, 21.38], [-0.85, 0.43, 31.24], [-1.68, -1.01, 28.76], [-4.99, 1.86, 26.34], [-0.83, 0.46, 23.95], [-1.64, 4.79, 21.57]], "largest_force_eV_per_A": 0.014}, "notes_on_the_results": {"warnings": ["Hf₃Al₃C₅ has few states at its Fermi level, which its faces, strain or doping can therefore move, and it's calculated without spin–orbit coupling."]}, "run_times": ["structure search with the learned potential PET-MAD and D3 (53 atoms): 77 s on 16 vCPUs (Intel Xeon).", "r²SCAN+rVV10 relaxation of a slab in our DFT code, 3 runs (20 to 53 atoms): 30 to 114 s each on 16 vCPUs (AMD EPYC).", "r²SCAN+rVV10 single point of a slab in our DFT code, 3 runs (20 to 53 atoms): 53 to 292 s each on 16 vCPUs (AMD EPYC)."]}